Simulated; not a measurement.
{"formula": "ZnGa2Se4", "space_group": "I-4", "property": "relaxed structure and ground state", "method": {"name": "PBEsol", "program": "dft", "in_general": "The crystal is relaxed with density functional theory in a plane-wave PAW code, using PBEsol, a GGA functional, with spin. DFT starts from a learned potential's guess (PET-MAD or PET-OMat) where that lies near the starting structure, and from the starting structure too where the guess goes far. A few collinear magnetic orders are tried wherever a moment survives, and the relaxation keeps the starting symmetry unless such an order lowers it. All this is at 0 K, for perfectly ordered crystals, without zero-point energy, spin–orbit coupling, a Hubbard U or long-range dispersion forces."}, "structure": {"cell": {"a": 5.505, "c": 10.864}, "sites": [["Zn", "2a", 0, 0, 0], ["Ga", "2b", 0, 0, 0.5], ["Ga", "2c", 0, 0.5, 0.25], ["Se", "8g", 0.2313, 0.2639, 0.6344]], "relaxed_in": "PBEsol", "starting_structure": "a calculated one from the Materials Project", "before_relaxation": {"space_group": "I-4", "cell": {"a": 5.561, "c": 10.953}, "sites": [["Zn", "2a", 0, 0, 0], ["Ga", "2b", 0, 0, 0.5], ["Ga", "2c", 0, 0.5, 0.25], ["Se", "8g", 0.2357, 0.2572, 0.6322]]}}, "values": {"volume_Å3_per_atom": 23.52, "density_g_per_cm3": 5.25, "formation_energy_eV_per_atom": -0.619, "band_gap_eV": 1.45, "least_direct_gap_eV": 1.45, "magnetic_order": "none"}, "notes_on_the_results": {"notes": ["Relaxed ZnGa₂Se₄: space group I-4, 7 atoms in the primitive cell, 23.52 Å³ per atom, 5.25 g/cm³", "Neighbours: Zn has 4 Se at 2.45 Å [ZnSe₄ tetrahedron]. Ga1 has 4 Se at 2.42 Å [GaSe₄ tetrahedron]. Ga2 has 4 Se at 2.42 Å [GaSe₄ tetrahedron, angles 106 to 118°]. Se has 2 Ga at 2.42 Å and 1 Zn at 2.45 Å. The shortest Zn–Ga distance is 3.87 Å and Ga–Ga 3.87 Å.", "Formation energy: −0.619 eV per atom, from hcp Zn (space group P6_3/mmc), α-Ga (space group Cmce) and trigonal Se (space group P3_121).", "Magnetism: no moments survive from a start with parallel spins.", "Band gap (PBEsol): 1.45 eV, direct, at Γ."]}, "run_times": {"this_calculation": ["PBEsol single point, 2 runs (7 atoms): 6 s (245 k-points) and 10 s (4×4×4 k-mesh, spin-polarised) on 4 vCPUs.", "PBEsol relaxation (7 atoms, 4×4×4 k-mesh, 5 steps): 6 s on 4 vCPUs (AMD EPYC).", "PBEsol single point with band energies, 2 runs (7 atoms, 4×4×4 k-mesh): 3 s (bands at 13 k-points) and 7 s (bands at 80 k-points) on 4 vCPUs (AMD EPYC).", "Together these used 2.1 vCPU-minutes."]}}